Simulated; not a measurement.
{"formula": "TlMnScTe3", "space_group": "Cmcm", "property": "magnetic ground state among collinear orders", "method": {"name": "r²SCAN+rVV10", "program": "dft", "known_error": "On insulators without a U in our tests, it told rightly whether a magnet has a net moment or is an antiferromagnet in 124 of 135, missed measured ordered moments by 0.4 μB on average, and gave an order to 9 of 22 that really have none. Its competing phases and elements may have used any of our builds. Put on one zero, their energies agreed within 0.13 meV per atom in nine of ten, but about one magnetic run in fifty ended in another state."}, "notes": ["The moments are spins alone, and a site's is that within a sphere whose radius is about 0.4 of its atom's shortest bond.", "The values with spin–orbit coupling rest on a further run, with no atom moved and the spins started along c. All the others leave it out.", "Without a U, the gap in r²SCAN+rVV10 of a compound with moments on an open d shell can be several times too narrow.", "With spin–orbit coupling a gap in r²SCAN+rVV10 is usually too narrow, so it needn't be nearer the real one than the gap without."], "caution": "Some of these results are doubtful; see the notes after them.", "structure": {"cell": {"a": 4.22, "b": 15.114, "c": 11.176}, "sites": [["Tl", "4c", 0, 0.2455, 0.25], ["Mn", "4c", 0, 0.5408, 0.25], ["Sc", "4a", 0, 0, 0], ["Te", "4c", 0, 0.9296, 0.25], ["Te", "8f", 0, 0.3673, 0.5469]], "relaxed_in": "r²SCAN+rVV10", "starting_structure": "a calculated one from the Alexandria database"}, "values": {"magnetic_order": "antiferromagnetic", "kind_of_order_is_decided_in_this_method": true, "net_moment_μB_per_formula_unit": 0.0, "site_moments_μB": {"Mn": [4.16, -4.16]}, "with_spin_orbit": {"sizes_of_spin_moments_μB": {"Mn": 4.16}}, "without_it_on_the_same_k_points": {"sizes_of_spin_moments_μB": {"Mn": 4.16}}, "list_of_orders": [{"order": "the ground state's order (spins opposed in all of the Mn–Mn pairs at 4.26 Å, none at 5.74 Å and half at 7.82 Å)", "energy_meV_per_magnetic_atom": -90}, {"order": "spins opposed in all of the Mn–Mn pairs at 4.26 Å, half at 5.74 Å and half at 7.82 Å", "energy_meV_per_magnetic_atom": -74}, {"order": "spins opposed in none of the Mn–Mn pairs at 4.26 Å, all at 5.74 Å and none at 7.82 Å", "energy_meV_per_magnetic_atom": -61}, {"order": "spins opposed in none of the Mn–Mn pairs at 4.26 Å, all at 5.74 Å and all at 7.82 Å", "energy_meV_per_magnetic_atom": -60}, {"order": "parallel spins", "energy_meV_per_magnetic_atom": 0}]}, "ground_state": {"method": "r²SCAN+rVV10", "program": "dft", "energy_above_hull_meV_per_atom": 9}, "notes_on_the_results": {"notes": ["By their coarse meshes of k-points, the list's energies can be several meV off.", "Spins are opposed in all of the Mn–Mn pairs at 4.22 Å and in none at 5.72 Å. The spins form alternating (110) layers, 4.1 Å apart.", "This is the lowest state found from nine collinear starts. The list's distances and energies, per Mn, are from rougher runs with fewer k-points, on the structure relaxed from parallel spins. With the two compared states relaxed and with the full k-points, this state lies 93 meV per Mn below parallel spins. The list leaves out further states, from −58 up.", "The ground state's band edges weren't searched for again with spin–orbit coupling, so its gap with that may be too wide."]}}